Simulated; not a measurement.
{"title": "On LaF₃(0001), AlCl(CH₃)₂ hands one CH₃ to one La atom that has 1 already, and leaves with one of the surface's halogen atoms", "sort": "barrier of a ligand exchange", "process": "A model of a step in thermal atomic layer etching. Materials and reagents are varied systematically, so this pair needn't be a known or workable etch.", "equation": "F* + AlCl(CH₃)₂ → CH₃* + AlFCl(CH₃)", "notation": "A star marks what is bound to the surface. Each gas is the one written molecule, though some would condense or form dimers, as those of Al and Ga do strongly.", "surface": "LaF₃(0001). The reacting atom is one of the top La atoms, chosen for its low coordination. Before any exchange it has 9 F as neighbours, of which no F is terminal. Only paths that hand the ligand to that atom were searched. It already carries 1 CH₃ in place of as many of the surface's F, in the lowest form that a search with the potential and DFT's relaxations found.", "series": [{"series": "On fluorides and fluorinated surfaces, AlCl(CH₃)₂ hands one CH₃ to a metal atom that has 1 already, and leaves with one of the surface's halogen atoms", "what_changes": "the surface", "here": "LaF₃(0001)"}, {"series": "On LaF₃(0001), AlCl(CH₃)₂ hands one CH₃ after another to one La atom", "what_changes": "the number that the atom has already", "here": 1}], "method": {"slab": "The slab was cut from the crystal, at r²SCAN+rVV10's lattice, as a stoichiometric and nonpolar one whose ending the learned potential PET-MAD chose. Both its sides were relaxed in r²SCAN+rVV10 before its lowest atoms were held. For this record DFT relaxed all but the 24 held atoms of the slab's 111 (La₂₇CH₃F₈₀), in a periodic cell of 12.39 by 12.39 Å at 60° (1.33 nm²) that is 27.5 Å high.", "dft": "Plane-wave PAW DFT, with a cutoff of 570 eV (around which the plane waves fade out), the Γ point alone, Gaussian smearing of 0.02 eV and a dipole correction. Each gas is one molecule in a box, at the same cutoff. Structures were converged on r²SCAN+rVV10's own forces, to 0.03 eV/Å unless a doubt says otherwise, by our optimiser, in which a learned potential only chooses the next point. Each energy is then a single point with a search for lower electronic states, magnetic ones included. The values in HSE06-D3(BJ), rev-vdW-DF2, RPBE and ωB97M-V are such single points on r²SCAN+rVV10's structures, and not those methods' own minima or saddles. RPBE has no dispersion term, so can put a state that dispersion binds, as it does a large adsorbed molecule, far too high.", "search": "Paths were searched with the potential PET-MAD (PET-MAD-S 1.6, learned from r²SCAN without spin), with D3(BJ) added. From 32 choices of reacting atoms it relaxed 260 poses with the bonds half made, tried to climb from 42 of them to saddles, and drove the bonds from 20 other starts, and found 27 paths, repeats included. The choices were of these sorts: Al goes to a bridging F of the same La atom; Al goes to a bridging F that isn't bonded to that La atom. 4 of the lowest paths were then tried in DFT. The record gives one that runs downhill from the gas if there is one, and otherwise the lowest, preferring those without side reactions. Each saddle has a negative curvature in DFT, and was followed down on both sides. A lower path, or another reaction altogether, may exist. Any barrier between the gas and the path's start wasn't searched for in DFT. Where a path's products lie above its saddle, it was ranked mostly by their energy in the potential. The potential also searched for deeper bound states, from about 30 starts in which the ligand had already passed. In r²SCAN+rVV10, none had a rise to the products over 0.1 eV above the path's largest.", "zero_point_terms": "They are harmonic, from the vibrations of 14 atoms at and around the reacting bonds, with all the others held.", "warnings": "The optimiser's points go through the program's interface for dynamics, which can warn of a trajectory's energy whenever the search jumps to an unrelated structure. A real change of electronic state at a given structure shows against its single point, and is then listed as a doubt."}, "known_errors": ["This sort missed our check against the temperatures at which chlorosilanes begin to exchange Cl for F on fluoride powders, which tests only an order. Over 14 cases, the path's highest point over the free reagent in r²SCAN+rVV10 put 16 of 22 like pairs (73%) in the measured order, where the mark was 75% and chance gives 50%. No other reagent or sort of surface was tested. Si(CH₃)₄, which doesn't react, lay above SiCl₄ on 5 of the 5 fluorides that have both values, where the mark was 5 of 6. No single step's measured barrier was found.", "A search with twice the effort and another seed led DFT to a highest saddle or a product over 0.1 eV lower in 8 of 28 repeated cases (by up to 1.19 eV), and to another sort of outcome in 3. On bare oxides alone, it found a lower one in 4 of 7. A finer k-mesh changed 14 cases' energies by 0.003 eV on average (0.4% of their mean size), and by at most 0.01.", "Molecules and crystals passed our check of the changes between like cases, against measured or tabulated enthalpies, which include the vibrations that these energies lack. r²SCAN+rVV10's mean errors, with their shares of the enthalpies' mean size, were 0.17 eV (5%) for 19 sublimations of halides, 0.10 eV (9%) for 13 gaseous dimers and adducts, 0.31 eV (33%) for 9 gas reactions that each exchange two to four F for Cl (half of it from InF₃ alone) and 0.33 eV (35%) for 4 reactions that form gaseous acetylacetonates. In the first two groups its values mostly lie above the enthalpies. On r²SCAN+rVV10's structures the four shares were 4, 8, 50 and 52% in HSE06-D3(BJ); 11, 10, 39 and 46% in rev-vdW-DF2; 43, 42, 41 and 53% in RPBE; 4, 5, 35 and 24% in ωB97M-V.", "Energies are electronic ones, extrapolated to no smearing, with no zero-point, thermal or entropy terms and no spin–orbit coupling. They hold for this slab and coverage, and the slab's size wasn't varied for this case."], "reacting_bonds": {"site_and_mechanism": "Al goes to a bridging F that isn't bonded to that La atom", "bonds_to_form": ["C114–La27", "Al112–F97"], "bonds_to_break": ["Al112–C114"]}, "outcome": "One saddle was found on the path. The step's largest rise is from the adsorbed complex to the products apart.", "values": [{"quantity": "barrier", "definition": "The energy of the saddle less that of the adsorbed complex. The path itself starts 0.15 eV above the latter, and no barrier between those two was calculated.", "eV": {"r²SCAN+rVV10": 2.11, "HSE06-D3(BJ)": 2.14, "rev-vdW-DF2": 2.06, "RPBE": 2.14, "ωB97M-V": 2.15}, "agreement": "The slab's 4 methods with dispersion span 0.09 eV, or 4% of r²SCAN+rVV10's value.", "zero_point_term_to_add_eV": {"r²SCAN+rVV10": -0.02}}, {"quantity": "saddle's energy from the gas", "definition": "The energy of the saddle less that of the reactants apart. It's negative where the saddle lies below the gas's level.", "eV": {"r²SCAN+rVV10": 0.21, "HSE06-D3(BJ)": 0.2, "rev-vdW-DF2": 0.49, "RPBE": 1.61, "ωB97M-V": 0.26}, "agreement": "The slab's 4 methods with dispersion agree on the sign, and span 0.29 eV, or 138% of r²SCAN+rVV10's value. RPBE, without dispersion, has the same sign as r²SCAN+rVV10.", "zero_point_term_to_add_eV": {"r²SCAN+rVV10": 0.04}}, {"quantity": "reverse barrier", "definition": "The energy of the saddle less that of the path's end.", "eV": {"r²SCAN+rVV10": 0.55, "HSE06-D3(BJ)": 0.61, "rev-vdW-DF2": 0.52, "RPBE": 0.66, "ωB97M-V": 0.52}, "agreement": "The slab's 4 methods with dispersion span 0.09 eV, or 16% of r²SCAN+rVV10's value.", "zero_point_term_to_add_eV": {"r²SCAN+rVV10": 0.01}}, {"quantity": "largest rise", "definition": "Each method's own largest rise from one state to a later one, between the reactants and the products, among the states that it calculated. In r²SCAN+rVV10 it's from the adsorbed complex to the products apart.", "eV": {"r²SCAN+rVV10": 2.89, "HSE06-D3(BJ)": 2.91, "rev-vdW-DF2": 2.53, "RPBE": 2.14, "ωB97M-V": 2.86}, "agreement": "The slab's 4 methods with dispersion span 0.38 eV, or 13% of r²SCAN+rVV10's value.", "zero_point_term_to_add_eV": {"r²SCAN+rVV10": -0.08}}, {"quantity": "adsorption energy", "definition": "The energy of the adsorbed complex less that of the reactants apart. It's negative where the gas binds. That state is a chemically bound adduct, with Al112–F98 formed. Only places near the reacting sites were searched.", "eV": {"r²SCAN+rVV10": -1.9, "HSE06-D3(BJ)": -1.94, "rev-vdW-DF2": -1.57, "RPBE": -0.53, "ωB97M-V": -1.89}, "agreement": "The slab's 4 methods with dispersion agree on the sign, and span 0.37 eV, or 19% of r²SCAN+rVV10's value. RPBE, without dispersion, has the same sign as r²SCAN+rVV10.", "zero_point_term_to_add_eV": {"r²SCAN+rVV10": 0.06}}, {"quantity": "reaction energy", "definition": "The energy of the products apart less that of the reactants apart. It's negative where the step releases energy. The surface after was relaxed from this path's end, and may not be in its lowest form.", "eV": {"r²SCAN+rVV10": 0.99, "HSE06-D3(BJ)": 0.97, "rev-vdW-DF2": 0.97, "RPBE": 1.12, "ωB97M-V": 0.97}, "agreement": "The slab's 4 methods with dispersion agree on the sign, and span 0.02 eV, or 2% of r²SCAN+rVV10's value. RPBE, without dispersion, has the same sign as r²SCAN+rVV10.", "zero_point_term_to_add_eV": {"r²SCAN+rVV10": -0.01}}, {"quantity": "reaction energy before anything leaves", "definition": "The energy of the path's end less that of the reactants apart.", "eV": {"r²SCAN+rVV10": -0.34, "HSE06-D3(BJ)": -0.41, "rev-vdW-DF2": -0.03, "RPBE": 0.95, "ωB97M-V": -0.26}, "agreement": "The slab's 4 methods with dispersion agree on the sign, and span 0.38 eV, or 112% of r²SCAN+rVV10's value. RPBE, without dispersion, has the opposite sign to r²SCAN+rVV10.", "zero_point_term_to_add_eV": {"r²SCAN+rVV10": 0.03}}, {"quantity": "desorption energy of what leaves", "definition": "The energy of the products apart less that of the path's end. It includes the surface's relaxation afterwards, and no barrier to it was searched for.", "eV": {"r²SCAN+rVV10": 1.32, "HSE06-D3(BJ)": 1.38, "rev-vdW-DF2": 1.0, "RPBE": 0.17, "ωB97M-V": 1.23}, "agreement": "The slab's 4 methods with dispersion agree on the sign, and span 0.38 eV, or 29% of r²SCAN+rVV10's value. RPBE, without dispersion, has the same sign as r²SCAN+rVV10.", "zero_point_term_to_add_eV": {"r²SCAN+rVV10": -0.05}}], "rate_constants": {"about": "log₁₀ of rates in s⁻¹ over one saddle at one site, by harmonic transition-state theory. Each takes its method's energies, and r²SCAN+rVV10's quantum vibrations of the atoms that the zero-point terms cover, with those under 50 cm⁻¹ raised to that. The spread is that of the methods with dispersion. It isn't the whole error, since tunnelling, other paths, anharmonic motion and the other atoms' entropy are left out. None is given where a barrier is too low for the theory, or from a molecule that the method binds by under 3kT. They haven't been checked against measurements, and aren't rates of growth or etching.", "tables": [{"of": "From the gas over the saddle. It's for a free site and an ideal gas at 1 Torr, and holds while adsorbed molecules mostly desorb again. None is given where they would mostly fill the site. The products lie above this saddle, so the whole step can be far slower.", "rates": [{"celsius": 350, "log10_per_second": {"r²SCAN+rVV10": null, "HSE06-D3(BJ)": null, "rev-vdW-DF2": -5.7, "RPBE": -14.8, "ωB97M-V": null}}]}, {"of": "From the adsorbed complex over the saddle. The molecule can desorb instead, so this doesn't rank gases by how readily they react. The products lie above this saddle, so the whole step can be far slower.", "rates": [{"celsius": 150, "log10_per_second": {"r²SCAN+rVV10": -12.4, "HSE06-D3(BJ)": -12.8, "rev-vdW-DF2": -11.9, "RPBE": -12.8, "ωB97M-V": -13.0}, "spread_in_decades": 1.1}, {"celsius": 250, "log10_per_second": {"r²SCAN+rVV10": -7.7, "HSE06-D3(BJ)": -8.0, "rev-vdW-DF2": -7.2, "RPBE": -7.9, "ωB97M-V": -8.1}, "spread_in_decades": 0.9}, {"celsius": 350, "log10_per_second": {"r²SCAN+rVV10": -4.4, "HSE06-D3(BJ)": -4.7, "rev-vdW-DF2": -4.0, "RPBE": -4.7, "ωB97M-V": -4.8}, "spread_in_decades": 0.8}]}, {"of": "Backwards from the path's end over the saddle. The molecule can desorb instead, so this doesn't rank gases by how readily they react.", "rates": [{"celsius": 150, "log10_per_second": {"r²SCAN+rVV10": 5.5, "HSE06-D3(BJ)": 4.8, "rev-vdW-DF2": 5.8, "RPBE": 4.1, "ωB97M-V": 5.8}, "spread_in_decades": 1.0}, {"celsius": 250, "log10_per_second": {"r²SCAN+rVV10": 6.8, "HSE06-D3(BJ)": 6.2, "rev-vdW-DF2": 7.0, "RPBE": null, "ωB97M-V": 7.0}, "spread_in_decades": 0.8}, {"celsius": 350, "log10_per_second": {"r²SCAN+rVV10": 7.6, "HSE06-D3(BJ)": 7.1, "rev-vdW-DF2": 7.8, "RPBE": null, "ωB97M-V": 7.8}, "spread_in_decades": 0.7}]}]}, "notes": ["Once the gas had left, the ligand moved to another atom, from La27 to La22 and La5.", "The potential also found a route to the products apart with no saddle, whose top it puts at +1.0 eV, so the gas may be able to leave without crossing this one.", "The bond Al112–F97 is already made at the path's start, so the reagent is chemically bound there, and any barrier to that bond's forming is unknown."], "states": {"about": "All of these are r²SCAN+rVV10's, unless a key names another method. An atom's number is its place in the cell, and a bonded neighbour is any atom within about 1.3 times the sum of the covalent radii, which at a saddle can be a mere contact. Energies count from the surface before the step, with any arriving gas far away. An imaginary wavenumber is from DFT's curvature along a direction that the optimiser's model gave, so its size is a lower limit. Stiff vibrations are the harmonic ones above 1300 cm⁻¹, of the atoms around the reacting bonds alone. A slab's gap and edges are those of the whole thin slab at its k-points, surface states and underside included, so they aren't the material's own. Where a molecule has no bound empty level, its LUMO is a state of its box. The dipole is the whole cell's, and is positive where its positive end is on top.", "in_order": [{"state": "the surface before the step", "is": "a minimum", "bonded_neighbours_Å": {"La27": "8 F at 2.38 to 2.87, C108 2.73", "F97": "La22 2.37, La5 2.42"}, "bader_charges_e": {"La27": 2.34, "F97": -0.79}, "gap_eV": {"r²SCAN+rVV10": 4.0, "HSE06-D3(BJ)": 5.56}, "band_edges_from_the_vacuum_eV": {"r²SCAN+rVV10": {"highest_filled": -6.03, "lowest_empty": -2.03}, "HSE06-D3(BJ)": {"highest_filled": -6.58, "lowest_empty": -1.02}}, "dipole_e_Å": 0.02}, {"state": "the arriving gas", "is": "a molecule of AlC₂H₆Cl", "lengths_Å": {"Al112–C114": 1.94}, "bonded_neighbours_Å": {"Al112": "C118 1.94, C114 1.94, Cl113 2.11", "C114": "H115 1.09, H117 1.09, H116 1.09, Al112 1.94"}, "bader_charges_e": {"Al112": 2.36, "C114": -0.77}, "homo_lumo_gap_eV": {"r²SCAN+rVV10": 5.82, "HSE06-D3(BJ)": 6.49}}, {"state": "the adsorbed complex", "is": "a minimum off the path, the lowest that was found with the gas whole, which may lie at another site", "energy_eV": -1.9, "lengths_Å": {"Al112–C114": 1.94, "Al112–F98": 1.8, "Cl113–La15": 3.01}, "bonded_neighbours_Å": {"La15": "9 F at 2.41 to 2.89, Cl113 3.01", "F98": "Al112 1.80, La27 2.55, La14 2.63", "Al112": "F98 1.80, C114 1.94, C118 1.97, Cl113 2.21", "Cl113": "Al112 2.21, La15 3.01", "C114": "H115 1.09, H116 1.09, H117 1.10, Al112 1.94"}, "bader_charges_e": {"La15": 2.38, "F98": -0.89, "Al112": 2.44, "Cl113": -0.82, "C114": -0.74, "sum over the atoms from the gas": 0.09}, "gap_eV": {"r²SCAN+rVV10": 3.87, "HSE06-D3(BJ)": 5.56}, "dipole_e_Å": -0.29, "other_bonds_since_the_reactants": "La14–C118, La15–Cl113 and F98–Al112 formed"}, {"state": "the path's start", "is": "a minimum", "energy_eV": -1.75, "lengths_Å": {"C114–La27": 3.71, "Al112–F97": 1.82, "Al112–C114": 1.95}, "other_bonds_since_the_reactants": "La5–Cl113 formed"}, {"state": "the saddle", "is": "a saddle", "energy_eV": 0.21, "lengths_Å": {"C114–La27": 2.74, "Al112–F97": 1.77, "Al112–C114": 2.61}, "angles_deg": {"Al112–C114–La27": 117, "C114–Al112–F97": 70}, "imaginary_wavenumber_per_cm": 266, "bonded_neighbours_Å": {"La27": "8 F at 2.42 to 3.03, C114 2.74, C108 2.82", "F97": "Al112 1.77, La22 2.49, La5 2.58", "Al112": "F97 1.77, F91 2.17, C118 1.92, Cl113 2.17", "C114": "H116 1.09, H117 1.09, H115 1.09, La27 2.74"}, "bader_charges_e": {"La27": 2.28, "F97": -0.88, "Al112": 2.44, "C114": -0.51}, "gap_eV": {"r²SCAN+rVV10": 2.76, "HSE06-D3(BJ)": 4.37}, "dipole_e_Å": -0.25, "other_bonds_since_the_reactants": "La5–Cl113 and F91–Al112 formed"}, {"state": "the path's end", "is": "a minimum", "energy_eV": -0.34, "lengths_Å": {"C114–La27": 2.52, "Al112–F97": 1.75, "Al112–C114": 3.85}, "bonded_neighbours_Å": {"La27": "8 F at 2.43 to 3.02, C114 2.52, C108 2.92", "F97": "Al112 1.75, La22 2.58, La5 2.72", "Al112": "F97 1.75, F91 1.76, C118 1.92, Cl113 2.17", "C114": "H117 1.10, H116 1.10, H115 1.10, La27 2.52"}, "bader_charges_e": {"La27": 2.23, "F97": -0.88, "Al112": 2.5, "C114": -0.46}, "gap_eV": {"r²SCAN+rVV10": 2.06, "HSE06-D3(BJ)": 3.86}, "dipole_e_Å": -0.36, "other_bonds_since_the_reactants": "La5–Cl113 and F91–Al112 formed, and La5–F91 parted"}, {"state": "the surface after the step", "is": "a minimum", "lengths_Å": {"C114–La27": 3.76}, "stiff_vibrations_per_cm": [1440, 1457, 2909, 2975, 2992], "bonded_neighbours_Å": {"La27": "8 F at 2.37 to 2.82, C108 2.68", "C114": "H117 1.10, H115 1.11, H116 1.11, La22 2.68, La5 2.81"}, "bader_charges_e": {"La27": 2.33, "C114": -0.52}, "gap_eV": {"r²SCAN+rVV10": 4.01, "HSE06-D3(BJ)": 5.51}, "band_edges_from_the_vacuum_eV": {"r²SCAN+rVV10": {"highest_filled": -5.98, "lowest_empty": -1.97}, "HSE06-D3(BJ)": {"highest_filled": -6.53, "lowest_empty": -1.02}}, "dipole_e_Å": 0.07, "other_bonds_since_the_reactants": "La5–C114 and La22–C114 formed"}, {"state": "the leaving gas", "is": "a molecule of AlCH₃ClF", "lengths_Å": {"Al112–F97": 1.64}, "stiff_vibrations_per_cm": [1444, 1445, 3032, 3101, 3123], "bonded_neighbours_Å": {"F97": "Al112 1.64", "Al112": "F97 1.64, C118 1.92, Cl113 2.09"}, "bader_charges_e": {"F97": -0.89, "Al112": 2.44}, "homo_lumo_gap_eV": {"r²SCAN+rVV10": 6.88, "HSE06-D3(BJ)": 7.41}}]}, "structures": {"about": "Positions in Å of the reacting groups and the atoms that hold them, with the vacuum along +z. The minima and saddles are r²SCAN+rVV10's. The slab is periodic in its plane, so two bonded atoms may be printed a cell apart.", "the path's start": "La5 2.07 6.06 14.51; La22 6.15 6.05 14.43; La27 4.15 2.26 14.50; F91 2.56 8.15 15.64; F97 4.19 5.39 15.91; Al112 3.80 5.21 17.68; Cl113 1.66 5.72 17.46; C114 3.93 3.30 18.06; H115 4.95 2.91 18.07; H116 3.53 3.12 19.06; H117 3.32 2.66 17.41; C118 4.85 6.55 18.61; H119 5.93 6.40 18.48; H120 4.63 7.56 18.25; H121 4.66 6.54 19.69", "the saddle": "La5 2.05 6.03 14.35; La22 6.21 6.08 14.34; La27 4.12 2.35 14.78; F91 3.00 7.74 16.03; F97 4.19 5.64 15.74; Al112 3.57 6.09 17.33; Cl113 1.43 5.80 17.41; C114 4.06 3.53 17.25; H115 4.98 4.10 17.19; H116 3.96 3.02 18.21; H117 3.12 4.00 16.96; C118 4.68 6.95 18.64; H119 5.73 6.93 18.35; H120 4.40 8.00 18.76; H121 4.60 6.47 19.62", "the path's end": "La5 2.04 5.94 14.40; La22 6.16 6.07 14.44; La27 4.15 2.31 14.75; F91 3.02 8.26 16.20; F97 4.17 5.92 16.08; Al112 3.52 6.99 17.31; Cl113 1.55 6.08 17.45; C114 4.09 3.19 17.11; H115 4.98 3.75 17.45; H116 4.00 2.32 17.78; H117 3.22 3.82 17.32; C118 4.58 7.43 18.84; H119 5.42 8.07 18.58; H120 3.99 7.94 19.61; H121 4.98 6.52 19.30"}, "run_times": ["search for low forms with the learned potential PET-MAD and D3(BJ), 2 runs (111 to 114 atoms): 1,152 to 1,431 s each on 16 vCPUs (AMD EPYC).", "r²SCAN+rVV10 relaxation, with the learned potential PET-MAD choosing the steps, 12 runs (108 to 121 atoms): 36 to 442 s each on 16 vCPUs (AMD EPYC, Intel Xeon).", "r²SCAN+rVV10 single point, with a search for lower electronic states, 15 runs (108 to 121 atoms): 63 to 336 s each on 16 vCPUs (AMD EPYC, AMD EPYC 9755, Intel Xeon).", "search for a molecule's low forms with the learned potential OrbMol-v2, 2 runs (7 to 10 atoms): 16 to 21 s each on 8 vCPUs (AMD EPYC).", "search for the step's paths with the learned potential PET-MAD and D3(BJ) (121 atoms): 4,173 s on 16 vCPUs (AMD EPYC).", "r²SCAN+rVV10 relaxation of a molecule in the DFT code, with the learned potential PET-MAD choosing the steps, 3 runs (7 to 10 atoms): 19 to 35 s each on 8 vCPUs (AMD EPYC, Intel Xeon).", "r²SCAN+rVV10 single point of a molecule in the DFT code, with a search for lower electronic states, 5 runs (7 to 10 atoms): 25 to 54 s each on 8 vCPUs (AMD EPYC, AMD EPYC 9755).", "r²SCAN+rVV10 search for saddles and their ends in the DFT code, with the learned potential PET-MAD choosing the steps (121 atoms): 1,740 s on 16 vCPUs (Intel Xeon).", "rev-vdW-DF2 single point of a molecule in the DFT code, with a search for lower electronic states, 4 runs (7 to 10 atoms): 18 to 40 s each on 8 vCPUs (AMD EPYC, AMD EPYC 9755).", "RPBE single point of a molecule in the DFT code, with a search for lower electronic states, 4 runs (7 to 10 atoms): 11 to 24 s each on 8 vCPUs (AMD EPYC, Intel Xeon).", "HSE06-D3(BJ) single point of a molecule in the DFT code, with a search for lower electronic states, 4 runs (7 to 10 atoms): 32 to 47 s each on 8 vCPUs (AMD EPYC, AMD EPYC 9755).", "ωB97M-V single point of a molecule in the DFT code, with a search for lower electronic states, 2 runs (7 to 10 atoms): 50 to 110 s each on 8 vCPUs (AMD EPYC, AMD EPYC 9755).", "rev-vdW-DF2 single point, with a search for lower electronic states, 4 runs (108 to 114 atoms): 46 to 128 s each on 16 vCPUs (AMD EPYC, Intel Xeon).", "RPBE single point, with a search for lower electronic states, 4 runs (108 to 114 atoms): 44 to 148 s each on 16 vCPUs (AMD EPYC, Intel Xeon).", "HSE06-D3(BJ) single point, with a search for lower electronic states, 2 runs (108 to 111 atoms): 15 to 23 s each on one H100.", "ωB97M-V single point, with a search for lower electronic states (111 atoms): 33 s on one H100.", "rev-vdW-DF2 single points on 4 structures in the DFT code, with a search for lower electronic states (121 atoms): 350 s on 16 vCPUs (Intel Xeon 6975P-C).", "RPBE single points on 4 structures in the DFT code, with a search for lower electronic states (121 atoms): 280 s on 16 vCPUs (Intel Xeon).", "HSE06-D3(BJ) single points on 4 structures in the DFT code, with a search for lower electronic states (121 atoms): 67 s on one H100.", "ωB97M-V single points on 4 structures in the DFT code, with a search for lower electronic states (121 atoms): 154 s on one H100.", "r²SCAN+rVV10 force constants by finite differences in the DFT code, 5 runs (111 to 121 atoms): 322 to 1,590 s each on 16 vCPUs (AMD EPYC, Intel Xeon, Intel Xeon 6975P-C).", "r²SCAN+rVV10 force constants by finite differences in the DFT code, 2 runs (7 to 10 atoms): 241 to 271 s each on 8 vCPUs (AMD EPYC, Intel Xeon).", "search for bound states with the learned potential PET-MAD and D3(BJ) (121 atoms): 510 s on 16 vCPUs (AMD EPYC).", "ωB97M-V single point, with a search for lower electronic states, 3 runs (108 to 114 atoms): 36 to 40 s each on one H200.", "HSE06-D3(BJ) single point, with a search for lower electronic states, 2 runs (111 to 114 atoms): 16 to 27 s each on one H200.", "r²SCAN+rVV10 relaxation of a molecule in the DFT code, with the learned potential OrbMol-v2 choosing the steps, 2 runs (7 to 10 atoms): 19 to 20 s each on 16 vCPUs (AMD EPYC).", "a run of the DFT code that needed more memory, 2 runs (7 to 10 atoms): 33 to 47 s each on 8 vCPUs (AMD EPYC).", "ωB97M-V single point of a molecule in the DFT code, with a search for lower electronic states, 2 runs (7 to 10 atoms): 16 to 17 s each on one H200."]}